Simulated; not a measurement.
{"formula": "K2MnGeSe4", "space_group": "I-42m", "property": "electric field gradients and quadrupole couplings", "method": {"name": "r²SCAN+rVV10", "program": "dft", "known_error": "In our tests on 74 crystals, none a known magnet or with a U, 83 quadrupole couplings lay typically 10% from the measured ones, but small ones can be far off, and in four salts with nearly degenerate d orbitals Fe's Mössbauer splittings were mostly 1.6 to 3 times too large."}, "notes": ["The gradients are for atoms at rest. Vzz is the tensor's principal value of largest size. A coupling is the size of eQVzz/h, for the isotope's tabulated quadrupole moment Q (Stone, IAEA, INDC(NDS)-0833, 2021).", "The gradients are those of the magnetic state, whose order, uneven filling of the orbitals or slight distortion can give a site a gradient or an asymmetry that the structure's symmetry forbids. Where it makes a site's atoms differ, the largest is given. An NQR line leaves out the hyperfine field of that order, which would split it.", "The remaining notes are on the crystal's structure and ground state.", "Without a U, the gap in r²SCAN+rVV10 of a compound with moments on an open d shell can be several times too narrow.", "r²SCAN+rVV10 can choose the wrong magnetic order, or give one to a crystal that really has none."], "values": {"sites": {"K": {"Vzz_1e21_V_per_m2": 2.5, "asymmetry": 0.37, "isotope": "39K", "quadrupole_coupling_size_MHz": 3.64, "highest_NQR_line_MHz": 1.86}, "Mn": {"Vzz_1e21_V_per_m2": -2.91, "asymmetry": 0.0, "Vzz_axis": "along c", "isotope": "55Mn", "quadrupole_coupling_size_MHz": 23.3, "highest_NQR_line_MHz": 6.98}, "Ge": {"Vzz_1e21_V_per_m2": -0.91, "asymmetry": 0.0, "isotope": "73Ge", "quadrupole_coupling_size_MHz": 4.32, "highest_NQR_line_MHz": 0.72}, "Se": {"Vzz_1e21_V_per_m2": 32.9, "asymmetry": 0.3}}}, "structure": {"cell": {"a": 7.953, "c": 6.614}, "sites": [["K", "4c", 0, 0.5, 0], ["Mn", "2a", 0, 0, 0], ["Ge", "2b", 0, 0, 0.5], ["Se", "8i", 0.1639, 0.1639, 0.2722]], "relaxed_in": "r²SCAN+rVV10", "starting_structure": "a calculated one from the Alexandria database"}, "ground_state": {"method": "r²SCAN+rVV10", "program": "dft", "energy_above_hull_meV_per_atom": 0, "magnetic_order": "antiferromagnetic"}, "notes_on_the_results": {"notes": ["By Löwdin's projections, Mn's d orbitals hold 5.35 electrons, and dxy + dx²−y² − (dxz + dyz)/2 − dz² is −0.04, with z along the axis of Vzz. These counts move charge from anions to cations, so they compare only between sites with like neighbours, and to about 0.03 electron. A positive imbalance makes Vzz more positive, but uneven p orbitals, which aren't counted, often outweigh it."]}, "run_times": {"this_property": ["r²SCAN+rVV10 single point with electric field gradients (16 atoms, 108 k-points, spin-polarised): 80 s on 16 vCPUs (Intel Xeon).", "r²SCAN+rVV10 single point (16 atoms, 108 k-points, spin-polarised): 59 s on 16 vCPUs (Intel Xeon).", "Together these used 37 vCPU-minutes."]}}